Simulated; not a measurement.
{"material": "Ag(111) on V-ended V₃Si(001) (A15 structure)", "family": "metal films on silicides and a germanide", "design": {"metal": "Ag(111)", "substrate": "V3Si(001):V"}, "interface": "Ag(111) on V-ended V₃Si(001) (A15 structure)", "metal_structure": "fcc", "model": "A clean film on a clean face, at 0 K. It is strained to a common cell with at least six of its atoms to a layer, and never to a smaller one or a multiple of that, even where the two lattices match, so it usually meets the face at many different sites. The work of adhesion is the work to part them, or twice the metal's surface energy if that is less. The contact angle follows from it by the Young–Dupré equation.", "method": "r²SCAN+rVV10 with PAW at 450 eV, in the DFT code. The learned potential PET-MAD searched for the face's reconstruction and the film's placing, and DFT relaxed the lowest that it found, with the ceramic's lower half held and the film's outer layers rigid. There is no dipole correction. Each material's crystal and surface energy, and an insulator's band edges, were calculated once beforehand, and aren't among this design's timed runs.", "check_against_measurements": {"summary": "No measurement of wetting was found for these crystals, so the values are unchecked. On insulating oxides and halides, the same method's changes were 0.73 J/m² off, against 0.84 for predicting none.", "properties": {}}, "warnings": ["This face's ending names its highest atoms, or an ionic crystal's highest cation, which needn't make up its whole outer plane."], "work_of_adhesion_J_per_m2": 2.31, "work_to_part_J_per_m2": 2.31, "work_to_part_before_sides_relax_J_per_m2": 2.78, "work_to_part_by_PET_MAD_J_per_m2": 1.86, "given_back_as_sides_relax_J_per_m2": {"film": 0.41, "ceramic": 0.06}, "contact_angle_degrees": 30, "metal_surface_energy_J_per_m2": 1.24, "ceramic_surface_energy_mean_of_both_faces_J_per_m2": 2.97, "first_layer_above_highest_ceramic_atom_angstrom": 1.74, "first_layer_to_nearest_ceramic_atom": {"Ag–V": {"least_angstrom": 2.49, "mean_angstrom": 2.7, "film_atoms": 15, "film_atoms_near_the_least": 13, "near_means_within_angstrom": 0.35}, "Ag–Si": {"least_angstrom": 2.77, "mean_angstrom": 3.52, "film_atoms": 15, "film_atoms_near_the_least": 5, "near_means_within_angstrom": 0.35}}, "in_the_top_angstrom_of_a_cell_of_the_bare_face": "1 V", "area_angstrom2": 109.0, "film_principal_strains": [0.0246, -0.0141], "angle_as_laid_between_film_shortest_in_plane_bond_and_face_shortest_repeat_degrees": 12.5, "k_mesh": [3, 3, 1], "crystals": ["V₃Si is indexed in Pm-3n, with a = 4.668 Å, as DFT relaxed it. It started from the Crystallography Open Database's entry 2300555, which PET-MAD relaxed first."], "structure_relaxed_by_PET_MAD": {"cell_angstrom": [[4.668, 9.337, 0.0], [-9.337, 4.668, 0.0], [0.0, 0.0, 28.19]], "elements": ["V", "V", "V", "V", "V", "V", "V", "V", "V", "V", "Si", "Si", "Si", "Si", "Si", "V", "V", "V", "V", "V", "V", "V", "V", "V", "V", "V", "V", "V", "V", "V", "Si", "Si", "Si", "Si", "Si", "V", "V", "V", "V", "V", "V", "V", "V", "V", "V", "V", "V", "V", "V", "V", "Si", "Si", "Si", "Si", "Si", "V", "V", "V", "V", "V", "V", "V", "V", "V", "V", "V", "V", "V", "V", "V", "Si", "Si", "Si", "Si", "Si", "V", "V", "V", "V", "V", "Ag", "Ag", "Ag", "Ag", "Ag", "Ag", "Ag", "Ag", "Ag", "Ag", "Ag", "Ag", "Ag", "Ag", "Ag", "Ag", "Ag", "Ag", "Ag", "Ag", "Ag", "Ag", "Ag", "Ag", "Ag", "Ag", "Ag", "Ag", "Ag", "Ag", "Ag", "Ag", "Ag", "Ag", "Ag", "Ag", "Ag", "Ag", "Ag", "Ag", "Ag", "Ag", "Ag", "Ag", "Ag", "Ag", "Ag", "Ag", "Ag", "Ag", "Ag", "Ag", "Ag", "Ag", "Ag", "Ag", "Ag", "Ag", "Ag", "Ag"], "positions_angstrom": [[-2.335, 8.184, 5.627], [-7.003, 3.515, 5.627], [-7.003, 8.184, 5.627], [2.333, 8.184, 5.627], [-2.335, 3.515, 5.627], [-2.335, 5.821, 5.628], [-2.335, 10.489, 5.628], [-7.004, 5.821, 5.628], [2.333, 5.821, 5.628], [2.333, 10.489, 5.628], [-4.669, 4.668, 5.5], [-4.669, 9.337, 5.5], [4.667, 9.337, 5.5], [-0.001, 4.668, 5.5], [-0.001, 9.337, 5.5], [-4.67, 7.003, 6.493], [-4.67, 11.671, 6.493], [-0.001, 2.334, 6.493], [-0.001, 7.003, 6.493], [-0.001, 11.671, 6.493], [-3.498, 4.668, 7.821], [-3.498, 9.337, 7.821], [-8.166, 4.668, 7.821], [1.17, 4.668, 7.821], [1.17, 9.337, 7.821], [-1.171, 4.668, 7.821], [-1.171, 9.336, 7.821], [-5.84, 4.668, 7.821], [-5.84, 9.336, 7.821], [3.497, 9.336, 7.821], [-2.335, 7.002, 7.857], [-2.335, 11.671, 7.857], [-7.003, 7.002, 7.857], [2.334, 7.002, 7.857], [-2.335, 2.334, 7.857], [-4.668, 7.003, 8.978], [-4.668, 11.671, 8.978], [0.0, 2.334, 8.978], [0.0, 7.003, 8.978], [-4.668, 2.334, 8.978], [-2.339, 8.174, 10.139], [-7.008, 3.507, 10.148], [-7.005, 8.162, 10.17], [2.332, 8.174, 10.155], [-2.328, 3.492, 10.175], [-2.331, 5.827, 10.145], [-2.337, 10.501, 10.145], [-7.01, 5.835, 10.163], [2.334, 5.833, 10.149], [-2.336, 1.174, 10.183], [-4.665, 4.665, 10.151], [-4.678, 9.338, 10.154], [-0.008, 0.005, 10.171], [0.0, 4.66, 10.157], [0.0, 9.339, 10.157], [-4.674, 7.001, 11.383], [-4.68, 11.676, 11.389], [-0.007, 2.331, 11.404], [0.006, 7.002, 11.384], [-4.659, 2.332, 11.386], [-3.542, 4.684, 12.506], [-3.542, 9.345, 12.463], [-8.235, 4.656, 12.518], [1.149, 4.655, 12.484], [1.086, 9.343, 12.541], [-1.091, 4.692, 12.507], [-1.15, 9.344, 12.475], [-5.787, 4.658, 12.46], [-5.767, 9.313, 12.552], [3.54, 9.338, 12.547], [-2.331, 7.013, 12.429], [-2.349, 11.677, 12.439], [-7.0, 6.979, 12.492], [2.33, 7.002, 12.451], [-2.334, 2.352, 12.515], [-4.624, 6.977, 13.561], [-4.704, 11.602, 13.579], [0.025, 2.362, 13.623], [-0.005, 7.033, 13.56], [-4.717, 2.365, 13.578], [-1.714, 6.789, 15.538], [-2.151, 3.99, 15.11], [2.178, 10.552, 15.088], [1.756, 7.819, 15.403], [-3.639, 8.836, 15.358], [-4.29, 5.797, 15.808], [-4.717, 3.082, 15.979], [-0.55, 9.462, 15.316], [-5.901, 10.373, 15.585], [-6.646, 7.76, 15.304], [-6.901, 4.99, 15.17], [-2.623, 11.495, 15.317], [0.545, 4.981, 15.349], [-9.26, 6.896, 16.105], [-4.886, 13.526, 15.441], [-0.264, 7.937, 17.797], [-0.931, 5.153, 17.854], [-1.712, 2.396, 18.027], [2.565, 8.944, 17.871], [-2.424, 9.861, 17.811], [-3.072, 7.118, 17.987], [-3.696, 4.343, 18.115], [0.32, 10.676, 17.993], [-4.616, 11.709, 17.775], [-5.228, 8.91, 17.912], [-5.99, 6.146, 17.933], [-1.905, 12.661, 17.974], [-7.439, 10.846, 17.903], [-7.98, 8.129, 18.052], [-8.686, 5.152, 18.059], [0.861, 9.21, 20.337], [0.239, 6.409, 20.337], [-0.384, 3.608, 20.337], [-1.006, 0.806, 20.337], [-1.318, 11.077, 20.337], [-1.94, 8.276, 20.337], [-2.562, 5.475, 20.337], [-3.185, 2.674, 20.337], [-3.496, 12.944, 20.337], [-4.119, 10.143, 20.337], [-4.741, 7.342, 20.337], [-5.364, 4.541, 20.337], [-6.297, 12.011, 20.337], [-6.92, 9.21, 20.337], [-7.542, 6.409, 20.337], [-1.421, 6.72, 22.69], [-2.044, 3.919, 22.69], [2.002, 10.455, 22.69], [1.38, 7.654, 22.69], [-3.6, 8.587, 22.69], [-4.222, 5.786, 22.69], [-4.845, 2.985, 22.69], [-0.799, 9.521, 22.69], [-5.778, 10.455, 22.69], [-6.401, 7.654, 22.69], [-7.023, 4.852, 22.69], [-2.977, 11.388, 22.69], [0.757, 4.852, 22.69], [-9.202, 6.72, 22.69], [-5.156, 13.256, 22.69]]}, "structure_relaxed_by_DFT": {"cell_angstrom": [[4.668, 9.337, 0.0], [-9.337, 4.668, 0.0], [0.0, 0.0, 28.19]], "elements": ["V", "V", "V", "V", "V", "V", "V", "V", "V", "V", "Si", "Si", "Si", "Si", "Si", "V", "V", "V", "V", "V", "V", "V", "V", "V", "V", "V", "V", "V", "V", "V", "Si", "Si", "Si", "Si", "Si", "V", "V", "V", "V", "V", "V", "V", "V", "V", "V", "V", "V", "V", "V", "V", "Si", "Si", "Si", "Si", "Si", "V", "V", "V", "V", "V", "V", "V", "V", "V", "V", "V", "V", "V", "V", "V", "Si", "Si", "Si", "Si", "Si", "V", "V", "V", "V", "V", "Ag", "Ag", "Ag", "Ag", "Ag", "Ag", "Ag", "Ag", "Ag", "Ag", "Ag", "Ag", "Ag", "Ag", "Ag", "Ag", "Ag", "Ag", "Ag", "Ag", "Ag", "Ag", "Ag", "Ag", "Ag", "Ag", "Ag", "Ag", "Ag", "Ag", "Ag", "Ag", "Ag", "Ag", "Ag", "Ag", "Ag", "Ag", "Ag", "Ag", "Ag", "Ag", "Ag", "Ag", "Ag", "Ag", "Ag", "Ag", "Ag", "Ag", "Ag", "Ag", "Ag", "Ag", "Ag", "Ag", "Ag", "Ag", "Ag", "Ag"], "positions_angstrom": [[-2.335, 8.184, 5.627], [-7.003, 3.515, 5.627], [-7.003, 8.184, 5.627], [2.333, 8.184, 5.627], [-2.335, 3.515, 5.627], [-2.335, 5.821, 5.628], [-2.335, 10.489, 5.628], [-7.004, 5.821, 5.628], [2.333, 5.821, 5.628], [2.333, 10.489, 5.628], [-4.669, 4.668, 5.5], [-4.669, 9.337, 5.5], [4.667, 9.337, 5.5], [-0.001, 4.668, 5.5], [-0.001, 9.337, 5.5], [-4.67, 7.003, 6.493], [-4.67, 11.671, 6.493], [-0.001, 2.334, 6.493], [-0.001, 7.003, 6.493], [-0.001, 11.671, 6.493], [-3.498, 4.668, 7.821], [-3.498, 9.337, 7.821], [-8.166, 4.668, 7.821], [1.17, 4.668, 7.821], [1.17, 9.337, 7.821], [-1.171, 4.668, 7.821], [-1.171, 9.336, 7.821], [-5.84, 4.668, 7.821], [-5.84, 9.336, 7.821], [3.497, 9.336, 7.821], [-2.335, 7.002, 7.857], [-2.335, 11.671, 7.857], [-7.003, 7.002, 7.857], [2.334, 7.002, 7.857], [-2.335, 2.334, 7.857], [-4.668, 7.003, 8.978], [-4.668, 11.671, 8.978], [0.0, 2.334, 8.978], [0.0, 7.003, 8.978], [-4.668, 2.334, 8.978], [-2.333, 8.172, 10.122], [-7.003, 3.494, 10.136], [-7.004, 8.162, 10.131], [2.335, 8.16, 10.142], [-2.327, 3.494, 10.132], [-2.332, 5.846, 10.129], [-2.342, 10.513, 10.135], [-7.007, 5.834, 10.13], [2.338, 5.844, 10.131], [-2.332, 1.174, 10.137], [-4.659, 4.666, 10.135], [-4.676, 9.346, 10.155], [-0.003, 0.002, 10.158], [-0.0, 4.662, 10.142], [0.005, 9.336, 10.159], [-4.662, 6.982, 11.327], [-4.678, 11.694, 11.377], [0.002, 2.333, 11.351], [0.003, 6.988, 11.349], [-4.668, 2.353, 11.341], [-3.534, 4.672, 12.487], [-3.561, 9.354, 12.467], [-8.216, 4.657, 12.494], [1.146, 4.647, 12.458], [1.108, 9.34, 12.547], [-1.098, 4.694, 12.49], [-1.154, 9.343, 12.461], [-5.777, 4.677, 12.439], [-5.786, 9.317, 12.531], [3.536, 9.335, 12.52], [-2.333, 7.018, 12.394], [-2.343, 11.673, 12.42], [-7.004, 6.985, 12.404], [2.33, 6.993, 12.416], [-2.322, 2.347, 12.41], [-4.652, 7.068, 13.495], [-4.707, 11.57, 13.598], [0.009, 2.313, 13.547], [-0.009, 7.107, 13.524], [-4.663, 2.286, 13.506], [-1.722, 6.765, 15.454], [-2.124, 4.019, 15.029], [2.195, 10.582, 15.026], [2.024, 7.82, 15.117], [-3.579, 8.822, 15.326], [-4.266, 5.748, 15.643], [-4.631, 3.044, 15.889], [-0.44, 9.373, 15.25], [-6.017, 10.092, 15.376], [-6.794, 7.553, 15.115], [-6.784, 4.796, 15.084], [-2.497, 11.383, 15.173], [0.54, 4.99, 15.238], [-9.339, 6.994, 16.038], [-4.78, 13.685, 15.247], [-0.287, 7.911, 17.683], [-0.932, 5.134, 17.716], [-1.82, 2.392, 17.857], [2.563, 8.946, 17.68], [-2.447, 9.886, 17.718], [-3.106, 7.138, 17.824], [-3.716, 4.387, 17.972], [0.274, 10.634, 17.854], [-4.636, 11.72, 17.405], [-5.228, 8.945, 17.791], [-6.007, 6.163, 17.733], [-1.918, 12.679, 17.787], [-7.433, 10.888, 17.698], [-7.941, 8.17, 17.885], [-8.701, 5.16, 17.882], [0.848, 9.225, 20.133], [0.225, 6.424, 20.133], [-0.397, 3.623, 20.133], [-1.02, 0.822, 20.133], [-1.331, 11.092, 20.133], [-1.953, 8.291, 20.133], [-2.576, 5.49, 20.133], [-3.198, 2.689, 20.133], [-3.509, 12.96, 20.133], [-4.132, 10.159, 20.133], [-4.754, 7.358, 20.133], [-5.377, 4.557, 20.133], [-6.31, 12.026, 20.133], [-6.933, 9.225, 20.133], [-7.555, 6.424, 20.133], [-1.434, 6.735, 22.486], [-2.057, 3.934, 22.486], [1.989, 10.47, 22.486], [1.366, 7.669, 22.486], [-3.613, 8.603, 22.486], [-4.236, 5.802, 22.486], [-4.858, 3.0, 22.486], [-0.812, 9.536, 22.486], [-5.792, 10.47, 22.486], [-6.414, 7.669, 22.486], [-7.037, 4.868, 22.486], [-2.991, 11.404, 22.486], [0.744, 4.868, 22.486], [-9.215, 6.735, 22.486], [-5.169, 13.271, 22.486]]}, "run_times": ["search of a film's placings with PET-MAD (140 atoms): 58 s on 16 vCPUs (Intel Xeon).", "r²SCAN+rVV10 relaxation of a slab, 5 runs (60 to 140 atoms): 77 to 1,710 s each on 16 vCPUs (AMD EPYC, Intel Xeon)."]}